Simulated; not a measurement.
{"formula": "NaCu2ZrCl8", "space_group": "P-1", "property": "magnetic ground state among collinear orders", "method": {"name": "r²SCAN+rVV10", "program": "dft", "known_error": "On insulators without a U in our tests, it told rightly whether a magnet has a net moment or is an antiferromagnet in 124 of 135, missed measured ordered moments by 0.4 μB on average, and gave an order to 9 of 22 that really have none. Its competing phases and elements may have used any of our builds. Put on one zero, their energies agreed within 0.13 meV per atom in nine of ten, but about one magnetic run in fifty ended in another state."}, "notes": ["The moments are spins alone, and a site's is that within a sphere whose radius is about 0.4 of its atom's shortest bond.", "A label such as Cl4 counts that element's sites, in the structure's order.", "r²SCAN binds monovalent Cu in halides too weakly against divalent Cu and the metal, by 0.3 to 0.5 eV for each Cu atom in our tests against measurement. So it makes the real CuCl, CuBr and CuI unstable, and halides with less Cu too stable.", "Without a U, the gap in r²SCAN+rVV10 of a compound with moments on an open d shell can be several times too narrow."], "caution": "Some of these results are doubtful; see the notes after them.", "structure": {"cell": {"a": 6.154, "b": 6.38, "c": 7.913, "alpha": 108.71, "beta": 89.26, "gamma": 103.22}, "sites": [["Na", "1a", 0, 0, 0], ["Cu", "2i", 0.5352, 0.3481, 0.8222], ["Zr", "1b", 0, 0, 0.5], ["Cl", "2i", 0.1014, 0.7413, 0.2112], ["Cl", "2i", 0.1123, 0.7784, 0.6675], ["Cl", "2i", 0.3856, 0.247, 0.5408], ["Cl", "2i", 0.4354, 0.2699, 0.0705]], "relaxed_in": "r²SCAN+rVV10", "starting_structure": "a calculated one from the Alexandria database"}, "values": {"magnetic_order": "ferromagnetic", "kind_of_order_is_decided_in_this_method": false, "net_moment_μB_per_formula_unit": 1.0, "magnetisation_T": 0.041, "site_moments_μB": {"Cu": 0.36, "Cl4": 0.09}, "list_of_orders": [{"order": "parallel spins", "energy_meV_per_magnetic_atom": 0}, {"order": "spins opposed in none of the Cu–Cu pairs at 2.95 Å, none at 5.53 Å, none at 5.91 Å and all at 6.02 Å", "energy_meV_per_magnetic_atom": 0.1}, {"order": "spins opposed in none of the Cu–Cu pairs at 2.95 Å, all at 5.53 Å, none at 5.91 Å and all at 6.02 Å", "energy_meV_per_magnetic_atom": 0.2}, {"order": "spins opposed in none of the Cu–Cu pairs at 2.95 Å, all at 5.53 Å, none at 5.91 Å and none at 6.02 Å", "energy_meV_per_magnetic_atom": 0.2}, {"order": "spins opposed in all of the Cu–Cu pairs at 2.95 Å, none at 5.53 Å, none at 5.91 Å and all at 6.02 Å", "energy_meV_per_magnetic_atom": 83}]}, "ground_state": {"method": "r²SCAN+rVV10", "program": "dft", "energy_above_hull_meV_per_atom": 26}, "notes_on_the_results": {"notes": ["By their coarse meshes of k-points, the list's energies can be several meV off.", "The crystal's relaxation moved far from the starting structure.", "The crystal's strongest bonds, judged by their lengths, formed layers before its relaxation, and now form a three-dimensional network.", "The magnetic order is undecided, since the lowest states are too close to rank with confidence. One of them has opposed spins and no net moment, and the values are for another.", "This is the lowest state found from 23 collinear starts. The list's distances and energies, per Cu, are from rougher runs with fewer k-points, on the structure relaxed from parallel spins. With the full k-points, and relaxed only where that promised a gain, the best other state lies 0.1 meV per Cu higher. The gap depends on the order: in r²SCAN+rVV10 and on the same k-points, another state, with opposed spins and no net moment, has a gap that is 0.10 eV wider. In the rougher runs, an opposed order at +0.8 meV per Cu has a gap in r²SCAN+rVV10 that is 0.18 eV wider than parallel spins'. The list leaves out further states, from +0.7 up. In the list, the state at +83 is a metal."]}}